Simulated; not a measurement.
{"series": "Adatoms on Cu(111) with Mg in a quarter of its top layer", "what_changes": "the adatom", "about": "These values are gathered from the members' own records, and the series may have further members that aren't given here. A pair of members is compared in the methods that have both. The methods disagree on it if two put it in opposite orders, each by more than any stated margin, and it's otherwise too close to tell if one is within that margin. Signs are counted likewise. A percentage is null where the mean size is within the margin. Agreement between methods doesn't show that they're right.", "quantities": [{"quantity": "barrier for hopping, in the easiest direction, in eV", "methods_and_checks": ["Plane-wave PAW in the DFT code. Sites and paths were searched on a learned potential that was corrected to each member's first method, and were converged in every semilocal one, while any hybrid's values are single points. A barrier for hopping is the highest saddle on the lowest route that was found from the adatom's lowest site to a copy of it, less that site's energy. On flat faces, mostly of metals, r²SCAN+rVV10's barriers have a median error of 26% against 87 measurements, which misses our mark of 20%. No strained, capped, alloyed or partly covered metal was among them."], "members": [{"member": "Co", "note": "Its own record lists a doubt.", "r²SCAN+rVV10": 0.703, "PBEsol": 0.829, "RPBE": 0.619}, {"member": "Cu", "r²SCAN+rVV10": 0.679, "PBEsol": 0.66, "RPBE": 0.503}, {"member": "Mo", "r²SCAN+rVV10": 0.616, "PBEsol": 0.736, "RPBE": 0.567}, {"member": "Ru", "note": "Its own record lists a doubt.", "r²SCAN+rVV10": 0.794, "PBEsol": 0.875, "RPBE": 0.709}, {"member": "W", "note": "Its own record lists a doubt.", "r²SCAN+rVV10": 0.871, "PBEsol": 0.945, "RPBE": 0.774}], "agreement": {"margin": 0.02, "all methods": {"on_each_member's_sign": {"agree": 5, "disagree": 0}, "on_each_pair's_order": {"agree": 9, "disagree": 1}}, "PBEsol against r²SCAN+rVV10": {"on_each_member's_sign": {"agree": 5, "disagree": 0}, "on_each_pair's_order": {"agree": 9, "disagree": 1}, "mean_difference": 0.0764, "mean_absolute_difference_as_percent_of_the_mean_size": 11.5, "mean_absolute_difference_in_changes_between_members_as_percent_of_their_mean_size": 53.8}, "RPBE against r²SCAN+rVV10": {"on_each_member's_sign": {"agree": 5, "disagree": 0}, "on_each_pair's_order": {"agree": 9, "disagree": 1}, "mean_difference": -0.0982, "mean_absolute_difference_as_percent_of_the_mean_size": 13.4, "mean_absolute_difference_in_changes_between_members_as_percent_of_their_mean_size": 42.7}}}, {"quantity": "barrier for exchange with a surface atom, in eV", "methods_and_checks": ["Plane-wave PAW in the DFT code. Sites and paths were searched on a learned potential that was corrected to each member's first method, and were converged in every semilocal one, while any hybrid's values are single points. In an exchange the adatom takes a surface atom's place, and that atom becomes the adatom. On flat faces, mostly of metals, r²SCAN+rVV10's barriers have a median error of 26% against 87 measurements, which misses our mark of 20%. No strained, capped, alloyed or partly covered metal was among them."], "members": [{"member": "Co", "note": "Its own record lists a doubt.", "r²SCAN+rVV10": 0.943, "PBEsol": 0.873, "RPBE": 0.611}, {"member": "Cu", "r²SCAN+rVV10": 0.918, "PBEsol": 0.908, "RPBE": 0.644}, {"member": "Mo", "r²SCAN+rVV10": 1.12, "PBEsol": 0.93, "RPBE": 0.707}, {"member": "Ru", "note": "Its own record lists a doubt.", "r²SCAN+rVV10": 0.877, "PBEsol": 0.89, "RPBE": 0.621}, {"member": "W", "note": "Its own record lists a doubt.", "r²SCAN+rVV10": 0.838, "PBEsol": 0.752, "RPBE": 0.516}], "agreement": {"margin": 0.02, "all methods": {"on_each_member's_sign": {"agree": 5, "disagree": 0}, "on_each_pair's_order": {"agree": 7, "disagree": 1, "too_close_to_tell": 2}}, "PBEsol against r²SCAN+rVV10": {"on_each_member's_sign": {"agree": 5, "disagree": 0}, "on_each_pair's_order": {"agree": 7, "disagree": 1, "too_close_to_tell": 2}, "mean_difference": -0.0686, "mean_absolute_difference_as_percent_of_the_mean_size": 7.9, "mean_absolute_difference_in_changes_between_members_as_percent_of_their_mean_size": 76.5}, "RPBE against r²SCAN+rVV10": {"on_each_member's_sign": {"agree": 5, "disagree": 0}, "on_each_pair's_order": {"agree": 8, "disagree": 1, "too_close_to_tell": 1}, "mean_difference": -0.319, "mean_absolute_difference_as_percent_of_the_mean_size": 34.0, "mean_absolute_difference_in_changes_between_members_as_percent_of_their_mean_size": 59.0}}}, {"quantity": "adsorption energy, in eV", "methods_and_checks": ["Plane-wave PAW in the DFT code. Sites and paths were searched on a learned potential that was corrected to each member's first method, and were converged in every semilocal one, while any hybrid's values are single points. An adsorption energy is from the clean slab and the free atom, and is negative where the atom binds. Against 26 measured adsorption energies of metal atoms, nearly all on metals, r²SCAN+rVV10's median error is 26% (0.53 eV; always guessing the measured median gives 15%), and it binds too strongly in 21. That misses our mark of 10%."], "members": [{"member": "Co", "note": "Its own record lists a doubt.", "r²SCAN+rVV10": -3.374, "PBEsol": -3.756, "RPBE": -2.721}, {"member": "Cu", "r²SCAN+rVV10": -3.414, "PBEsol": -3.377, "RPBE": -2.569}, {"member": "Mo", "r²SCAN+rVV10": -2.728, "PBEsol": -3.212, "RPBE": -2.352}, {"member": "Ru", "note": "Its own record lists a doubt.", "r²SCAN+rVV10": -4.051, "PBEsol": -4.876, "RPBE": -3.581}, {"member": "W", "note": "Its own record lists a doubt.", "r²SCAN+rVV10": -3.625, "PBEsol": -4.175, "RPBE": -3.186}], "agreement": {"margin": 0.02, "all methods": {"on_each_member's_sign": {"agree": 5, "disagree": 0}, "on_each_pair's_order": {"agree": 9, "disagree": 1}}, "PBEsol against r²SCAN+rVV10": {"on_each_member's_sign": {"agree": 5, "disagree": 0}, "on_each_pair's_order": {"agree": 9, "disagree": 1}, "mean_difference": -0.441, "mean_absolute_difference_as_percent_of_the_mean_size": 13.3, "mean_absolute_difference_in_changes_between_members_as_percent_of_their_mean_size": 65.3}, "RPBE against r²SCAN+rVV10": {"on_each_member's_sign": {"agree": 5, "disagree": 0}, "on_each_pair's_order": {"agree": 9, "disagree": 1}, "mean_difference": 0.557, "mean_absolute_difference_as_percent_of_the_mean_size": 16.2, "mean_absolute_difference_in_changes_between_members_as_percent_of_their_mean_size": 39.8}}}]}